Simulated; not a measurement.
{"formula": "CsK3ZnSb2", "space_group": "P6_3/mmc", "property": "refractive index and optical absorption", "method": {"name": "r²SCAN+rVV10 by independent particles, moved to HSE06's gap, without excitons, local fields, phonons or spin–orbit coupling", "program": "dft", "known_error": "In our tests on 54 crystals with direct gaps over 1.2 eV, it missed the refractive index measured below the gap by 3% on average, while Abbe numbers were about a quarter too high, and absorption near the edge was often only half the measured."}, "notes": ["If p, d or f levels of Sb form a band edge, spin–orbit coupling mixes them, which can brighten a weak or forbidden transition, though not one that parity forbids, and can shrink the spread between polarisations.", "The onsets share the error of HSE06's gap. In our tests on 150 semiconductors to which it gave 1 to 4 eV, HSE06 missed the measured gap by 0.3 eV on average, and was up to about 1 eV too narrow in ionic ones.", "The remaining notes are on the crystal's structure and ground state.", "The gap in r²SCAN+rVV10 is typically 20 to 30% too narrow, by our tests."], "caution": "Some of these results are doubtful; see the notes after them.", "values": {"refractive_index_at_long_wavelengths": 2.43, "electronic_permittivity": 5.98, "refractive_index_at_589_nm": 3.02, "refractive_index_at_589_nm_by_polarisation": {"across c": 2.62, "along c": 3.8}, "birefringence_at_long_wavelengths": 0.576, "birefringence_at_589_nm": 1.175, "abbe_number": null, "onset_of_direct_absorption_at_1_per_μm_eV": 1.86, "onset_above_band_gap_eV": 0.18, "onset_of_direct_absorption_at_10_per_μm_eV": 2.32, "direct_absorption_at_589_nm_per_μm": 4.8, "efficiency_of_an_ideal_solar_cell_0.5_μm_thick_by_direct_absorption_percent": 23.1}, "structure": {"cell": {"a": 6.124, "c": 17.377}, "sites": [["Cs", "2b", 0, 0, 0.25], ["K", "2a", 0, 0, 0], ["K", "4f", "1/3", "2/3", 0.5953], ["Zn", "2c", "1/3", "2/3", 0.25], ["Sb", "4f", "1/3", "2/3", 0.1076]], "relaxed_in": "r²SCAN+rVV10", "starting_structure": "a calculated one, made by putting other elements into a structure from the Materials Project or the Crystallography Open Database and relaxing it with the learned potential PET-OMat"}, "ground_state": {"method": "r²SCAN+rVV10", "program": "dft", "energy_above_hull_meV_per_atom": 3, "magnetic_order": "none"}, "notes_on_the_results": {"notes": ["Every transition is moved up by 0.20 eV, which makes the least direct gap 1.72 eV, as in HSE06. The band gap in HSE06 is 1.68 eV, and without phonons nothing is absorbed between the two.", "The transition across r²SCAN+rVV10's least direct gap, at Γ, is forbidden or nearly so: its Kane energy 2|p|²/m is under 0.01 eV. The first transition at that point whose mean Kane energy is 1 eV or more lies 0.56 eV higher.", "Some polarisation reaches 1 per μm at 1.83 eV, and at 2.16 eV all of them do, a spread of 0.33 eV. By axis, it is first reached at 2.16 eV across c and 1.83 eV along c.", "Up to 9 eV, the mean ε₂, smoothed by 0.1 eV, has a peak of 10 at 4.0 eV.", "Light of 589 nm lies above the direct gap, so the index there is the real part of a complex one, which we haven't tested and which can change fast with the wavelength. The mean index rises by 0.0892 from 656 to 486 nm, for an Abbe number of 22.7, which doesn't count, since the crystal absorbs at or near those wavelengths.", "The mean indices, the absorption, its onsets and the efficiency are from n and k averaged over the three principal polarisations, whose permittivities are the eigenvalues of the complex tensor. The electronic permittivity is the mean of those eigenvalues in the static limit, and so needn't be the mean index squared. At 589 nm the three polarisations have indices of 2.62, 2.62 and 3.80, and coefficients 4πk/λ of 0.74, 0.74 and 13 per μm. Where the polarisations differ much, a real film or powder can be far from their mean, depending on its grains' size and orientation.", "Sunlight (AM1.5G) offers 23.0 mA/cm² above the band gap of 1.68 eV, of which a film 500 nm thick on a mirror, with no reflection at its front, absorbs 18.3. With only the radiative loss of a perfect absorber with that gap, a film's efficiency would be 23.1%.", "Spin–orbit coupling, which is left out, narrows the least direct gap by 0.16 eV, and may move the onsets by as much. The absorption at 589 nm could then be much stronger."]}, "run_times": {"this_property": ["HSE06 single point with band energies (14 atoms, 50 k-points, bands at 5 k-points): 37 s on 32 vCPUs (AMD EPYC).", "r²SCAN+rVV10 single point with independent-particle optics (14 atoms, 50 k-points, 172 bands, k·p interpolation between the k-points): 53 s on 4 vCPUs (AMD EPYC).", "r²SCAN+rVV10 single point with independent-particle optics (14 atoms, 50 k-points, 1 k-point for the optics, 31 empty bands): 26 s on 4 vCPUs (AMD EPYC).", "Together these used 25 vCPU-minutes."]}}